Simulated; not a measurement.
{"subject": "A step of wet etching: the Si–Si bond of SiH(OH)–SiH₂ in the ring SiH(OH)(SiH₂)₃, attacked in water by HO₂⁻, as an oxidant, with 3 further water molecules", "context": "The cluster is a free molecule that stands for one site of amorphous silicon, with no lattice to hold it. The etchant is met in the SC-1 clean. Clusters and etchants are crossed systematically, so this needn't be a workable etch, and one step's rate isn't a film's etch rate.", "cluster_smiles": "O[SiH:1]1[SiH2][SiH2][SiH2:2]1", "etchant_smiles": "[O-:3][OH:4]", "numbered_atoms": "1 is the centre, 2 leaves it, and 3 or an atom like it attacks, and parts from 4. Protons on N, O, S and halogens are free to move, so the names are of the starting forms.", "total_charge": -1, "method": {"search": "A learned potential (OrbMol-v2), with a correction for the solvent that we fitted to DFT, searched at random for the complexes, intermediates and saddles, with protons passing directly or by way of the other molecules. It kept only paths on which the named etchant breaks the named bond, though a water may bind the centre too, and which leave the cluster's other bonds whole. So an attack by another of the molecules, on another bond or on a capping group may be faster. Most of that search ran on a quicker network that we taught to copy the potential, which then refined the lowest. All structures are closed shells, so no path by way of radicals, or of the solid's own electrons and holes, was searched.", "structures_and_vibrations": "B3LYP-D4 in PySCF, in a C-PCM continuum of water with SMD's radii (but at least 2 Å for metals), then converged the lowest candidates, followed each saddle downhill to both its ends by relaxations in short steps, and gave the vibrations, by differences of its forces. Its basis is def2-SVP on H to F, and def2-TZVP on heavier atoms without the main groups' f functions, with diffuse functions on N, chalcogens and halogens. Every structure, vibration and energy here is from DFT or beyond. ", "energies": "Final energies are single points by PySCF, in the def2-TZVPD basis with density fitting, in SMD's continuum of water at 25 °C, with SMD18's radii for Br and I and at least 2 Å for each metal. Elements past Kr have def2's scalar-relativistic core potentials, and there is no other relativity, no spin–orbit coupling and no counterpoise correction. The second continuum is C-PCM, with 1.2 times the van der Waals radii (1.32 Å for H, and at least 2.4 Å for metals) and no surface tensions. The values in a vacuum are on the same structures. There most ions with two or more negative charges don't bind their last electrons, which only the basis holds in. CCSD(T) is a composite estimate of its basis limit in a vacuum, with ωB97M-V's solvation energy added: Hartree–Fock in quadruple zeta, MP2's correlation extrapolated from triple and quadruple zeta (both by PySCF), and Psi4's DLPNO-CCSD(T) less its local MP2 in triple zeta, with its normal cut-offs, but for a tight one on pairs and looser ones on triples. The bases are jun-cc-pV(n+d)Z for H, B to F and Al to Cl, cc-pwCVnZ for the d block, and aug-cc-pwCVnZ less its highest diffuse shell for the heavier p block, with core potentials from Cu on. The d block's outer cores and the heavier p block's d shells are correlated, and other cores are frozen. On 14 small reactions of ours, the local approximation was 0.014 eV (0.6% of their mean size) from canonical CCSD(T) on average, and at most 0.04 eV (3%), and bound every complex a little too weakly.", "charges_and_bond_orders": "Charges, Wiberg's bond orders (both in intrinsic atomic orbitals) and frontier levels are ωB97M-V's in SMD. Atoms are numbered by their lines in that point's own structure, and angles are in degrees.", "free_energies": "A free energy adds to each method's energy the zero-point and thermal terms of a rigid rotor and harmonic oscillator, with Grimme's free-rotor entropy for soft modes, at 1 mol/L. Each state is the lowest arrangement that was found for it, with no symmetry number or entropy of conformers, so values are for one bond. Changes of conformer and of hydrogen bonds, the moves of protons away from an intermediate's centre or within the reactants' and products' complexes, and a metal's uptake of water are all taken to be fast.", "barriers_and_rates": "The barrier is the largest rise in free energy along the path, from the separate reactants, their complex, or any intermediate that is reached before that rise's top. B3LYP-D4, with estimated thermal terms, judges which minima off the path are so reached. But where such a minimum seemed deep enough to raise the barrier, and its way in lay within about 30 kJ/mol of that top, ωB97M-V at 25 °C settles it for all methods. Every method's barrier is along the path that is lowest by ωB97M-V, which needn't be its own lowest. Rates are Eyring's, with no tunnelling or recrossing. The continuum is that of pure water at 25 °C at every temperature, which is a rough stand-in for a hot or concentrated bath, and its own entropy is counted in the energy. Bringing molecules together costs a gas's entropy here, so a barrier from the separate reactants probably grows too fast with temperature, by roughly 15 kJ/mol in 100 K, and these rates give no reliable activation energy."}, "known_errors": "These calculations missed their check against measurements, in every method. On 31 measured rates of molecules in water, ωB97M-V's barriers are 13 kJ/mol (17%) off on average, which is over a hundredfold in rate. It orders 49 of 53 clearly different pairs of molecules' rates rightly, but its differences are about as far off as the measured ones are large. Against 19 etch rates of Si, Ge and their compounds, each taken as one site's barrier, it's 27 kJ/mol (30%) off, and orders only 16 of 21 clear pairs rightly, so it doesn't predict selectivities. Its 22 activation energies are 30 kJ/mol (51%) too low on average. No molecule tested an oxidation, fluoride's attack on Si, or any bond of Si or Ge but Si–O, and nothing tested HfO₂, ZrO₂, a low-k film or any III–V compound but AlN. For Si–Si and Si–H bonds, ωB97M-V's barriers are 4 kJ/mol (5%) off on average against five etch rates of silicon, in baths with no oxidant. In our oxidations by peroxides, ωB97M-V is on average 14 kJ/mol (about 12% of the barrier) above CCSD(T) at 100 highest saddles whose O–O is over 1.7 Å, by up to 49, but on average level with it at 292 shorter ones. So a barrier with a long O–O is probably too high, and its choice between two mechanisms with unlike O–O lengths is unreliable. The products' complex is the lowest oxidised form that was found, which may lie further steps beyond the last saddle. In our own tests, three new searches in place of the one, with an earlier and less thorough way of following them up, moved 102 barriers by 4 kJ/mol (6%) on average, 13 of them by over 10, and by at most 26. Converging and vibrating the structures again in a triple-zeta basis on every atom moved 21 smaller cases' barriers by 1.2 kJ/mol (1.4%) on average, and by at most 4. The forces leave out the grid's response. Adding it, on a finer grid, moved 34 structures' free energies by 0.3 kJ/mol on average (0.4% of a typical barrier), and by at most 3.", "separate_reactants": {"about": "The zero of every level is the cluster alone at 1 mol/L, and the etchant together with its waters at 1 mol/L, each in the continuum. The etchant's waters are arranged as in a further search, for forms with fewer hydrogen bonds, whose softer vibrations lower the free energy. ", "cluster": {"centre": "Si2", "centre's_charge": 0.72, "centre's_neighbours": [{"atoms": "Si2–Si5", "group": "SiH₂(Si), which leaves", "length_ang": 2.368, "bond_order": 0.94, "charge": 0.16}, {"atoms": "Si2–O1", "group": "OH", "length_ang": 1.668, "bond_order": 0.75, "charge": -0.9, "hydrogen_bonds_accepted": 0, "angle_from_the_leaving_atom": 122}, {"atoms": "Si2–Si3", "group": "SiH₂(Si)", "length_ang": 2.367, "bond_order": 0.95, "charge": 0.16, "angle_from_the_leaving_atom": 88}, {"atoms": "Si2–H7", "group": "H", "length_ang": 1.486, "bond_order": 0.93, "charge": -0.14, "angle_from_the_leaving_atom": 110}], "highest_filled_eV": -8.789, "lowest_empty_eV": 0.401}, "etchant_with_its_waters": {"molecules": "HO₂⁻ + 3 H₂O", "highest_filled_eV": -8.871, "imaginary_modes_counted_as_real_per_cm": ["54i"]}}, "mechanism": "oxidation in several steps", "lowest_path_found": [{"point": "the reactants' complex", "molecules": "Si₄H₇O⁻ + H₂O₂ + 3 H₂O", "free_energy_at_25_C_kJ_per_mol": {"ωB97M-V": 3.3, "PBE0-D3(BJ)": -1.3, "r²SCAN-D4": -4.6, "LC-ωPBE-D3(BJ)": 8.0, "CCSD(T)": 1.6, "ωB97M-V in C-PCM": -5.1}, "energy_without_thermal_terms_by_ωB97M-V_kJ_per_mol": -68.9, "centre": "Si2", "centre's_charge": 0.74, "centre's_neighbours": [{"atoms": "Si2–Si5", "group": "SiH₂(Si), which leaves", "length_ang": 2.378, "bond_order": 0.92, "charge": 0.13}, {"atoms": "Si2–O1", "group": "O", "length_ang": 1.611, "bond_order": 0.91, "charge": -1.01, "hydrogen_bonds_accepted": 3, "angle_from_the_leaving_atom": 122}, {"atoms": "Si2–Si3", "group": "SiH₂(Si)", "length_ang": 2.378, "bond_order": 0.92, "charge": 0.13, "angle_from_the_leaving_atom": 87}, {"atoms": "Si2–H12", "group": "H", "length_ang": 1.502, "bond_order": 0.88, "charge": -0.19, "angle_from_the_leaving_atom": 104}]}, {"point": "saddle 1", "what": "Between the two ends of its descents, Si2–O6 forms.", "unstable_mode_per_cm": "101i", "that_mode_mostly_changes": ["Si2–O6"], "free_energy_at_25_C_kJ_per_mol": {"ωB97M-V": 23.5, "PBE0-D3(BJ)": 29.4, "r²SCAN-D4": 22.0, "LC-ωPBE-D3(BJ)": 31.7, "CCSD(T)": 28.8, "ωB97M-V in C-PCM": 18.5}, "energy_without_thermal_terms_by_ωB97M-V_kJ_per_mol": -54.9, "centre": "Si2", "centre's_charge": 0.75, "centre's_neighbours": [{"atoms": "Si2–Si5", "group": "SiH₂(Si), which leaves", "length_ang": 2.358, "bond_order": 0.93, "charge": 0.16}, {"atoms": "Si2–O1", "group": "OH", "length_ang": 1.678, "bond_order": 0.74, "charge": -0.9, "hydrogen_bonds_accepted": 0, "angle_from_the_leaving_atom": 126}, {"atoms": "Si2–Si3", "group": "SiH₂(Si)", "length_ang": 2.372, "bond_order": 0.92, "charge": 0.15, "angle_from_the_leaving_atom": 92}, {"atoms": "Si2–O6", "group": "O(O)", "length_ang": 2.309, "bond_order": 0.18, "charge": -0.54, "hydrogen_bonds_accepted": 2, "angle_from_the_leaving_atom": 79}, {"atoms": "Si2–H12", "group": "H", "length_ang": 1.517, "bond_order": 0.83, "charge": -0.22, "angle_from_the_leaving_atom": 104}]}, {"point": "intermediate 1", "what": "an adduct", "molecules": "Si₄H₉O₃⁻ + 3 H₂O", "free_energy_at_25_C_kJ_per_mol": {"ωB97M-V": -1.5, "PBE0-D3(BJ)": 0.9, "r²SCAN-D4": -8.0, "LC-ωPBE-D3(BJ)": 15.1, "CCSD(T)": 0.8, "ωB97M-V in C-PCM": -13.5}, "energy_without_thermal_terms_by_ωB97M-V_kJ_per_mol": -79.1, "centre": "Si2", "centre's_charge": 0.93, "centre's_neighbours": [{"atoms": "Si2–Si5", "group": "SiH₂(Si), which leaves", "length_ang": 2.568, "bond_order": 0.69, "charge": -0.03}, {"atoms": "Si2–O1", "group": "OH", "length_ang": 1.71, "bond_order": 0.66, "charge": -0.88, "hydrogen_bonds_accepted": 1, "angle_from_the_leaving_atom": 97}, {"atoms": "Si2–Si3", "group": "SiH₂(Si)", "length_ang": 2.386, "bond_order": 0.87, "charge": 0.12, "angle_from_the_leaving_atom": 80}, {"atoms": "Si2–O6", "group": "O(O)", "length_ang": 1.805, "bond_order": 0.49, "charge": -0.55, "hydrogen_bonds_accepted": 1, "angle_from_the_leaving_atom": 169}, {"atoms": "Si2–H12", "group": "H", "length_ang": 1.497, "bond_order": 0.85, "charge": -0.22, "angle_from_the_leaving_atom": 89}]}, {"point": "saddle 2", "what": "Between the two ends of its descents, Si5–O6 forms, Si2–Si5 breaks, O6–O7 breaks and H11 moves from O1 to O7.", "unstable_mode_per_cm": "301i", "that_mode_mostly_changes": ["O6–O7", "Si5–O6"], "free_energy_at_25_C_kJ_per_mol": {"ωB97M-V": 8.0, "PBE0-D3(BJ)": 3.1, "r²SCAN-D4": -23.0, "LC-ωPBE-D3(BJ)": 34.3, "CCSD(T)": 2.7, "ωB97M-V in C-PCM": -0.6}, "energy_without_thermal_terms_by_ωB97M-V_kJ_per_mol": -69.0, "centre": "Si2", "centre's_charge": 0.94, "centre's_neighbours": [{"atoms": "Si2–Si5", "group": "SiH₂(Si), which leaves", "length_ang": 2.546, "bond_order": 0.63, "charge": 0.07}, {"atoms": "Si2–O1", "group": "OH", "length_ang": 1.731, "bond_order": 0.59, "charge": -0.9, "hydrogen_bonds_accepted": 1, "angle_from_the_leaving_atom": 168}, {"atoms": "Si2–Si3", "group": "SiH₂(Si)", "length_ang": 2.382, "bond_order": 0.88, "charge": 0.1, "angle_from_the_leaving_atom": 81}, {"atoms": "Si2–O6", "group": "O(O)", "length_ang": 1.746, "bond_order": 0.6, "charge": -0.56, "hydrogen_bonds_accepted": 1, "angle_from_the_leaving_atom": 77}, {"atoms": "Si2–H12", "group": "H", "length_ang": 1.5, "bond_order": 0.85, "charge": -0.21, "angle_from_the_leaving_atom": 89}], "other_changing_bonds": [{"atoms": "Si5–O6", "length_ang": 2.731, "bond_order": 0.12}, {"atoms": "O6–O7", "length_ang": 1.59, "bond_order": 0.85}]}, {"point": "the products' complex", "molecules": "Si₄H₉O₃⁻ + 3 H₂O", "free_energy_at_25_C_kJ_per_mol": {"ωB97M-V": -556.1, "PBE0-D3(BJ)": -537.1, "r²SCAN-D4": -555.1, "LC-ωPBE-D3(BJ)": -548.5, "CCSD(T)": -562.8, "ωB97M-V in C-PCM": -566.3}, "energy_without_thermal_terms_by_ωB97M-V_kJ_per_mol": -638.9, "centre": "Si2", "centre's_charge": 1.24, "centre's_neighbours": [{"atoms": "Si2–Si5", "group": "SiH₂(O)(Si), which leaves", "length_ang": 4.294, "bond_order": 0, "charge": 0.88}, {"atoms": "Si2–O1", "group": "OH", "length_ang": 1.655, "bond_order": 0.76, "charge": -0.94, "hydrogen_bonds_accepted": 0}, {"atoms": "Si2–Si3", "group": "SiH₂(Si)", "length_ang": 2.357, "bond_order": 0.91, "charge": 0.1}, {"atoms": "Si2–O10", "group": "OH", "length_ang": 1.651, "bond_order": 0.77, "charge": -0.92, "hydrogen_bonds_accepted": 1}, {"atoms": "Si2–H12", "group": "H", "length_ang": 1.484, "bond_order": 0.89, "charge": -0.18}]}], "barrier": {"at_25_C_kJ_per_mol": {"ωB97M-V": 41.8, "PBE0-D3(BJ)": 30.7, "r²SCAN-D4": 26.7, "LC-ωPBE-D3(BJ)": 48.5, "CCSD(T)": 29.1, "ωB97M-V in C-PCM": 45.6}, "range_over_the_methods_kJ_per_mol": 21.8, "that_range_as_percent_of_ωB97M-V's_barrier": 52, "by_ωB97M-V_it_runs": "from intermediate 2, a side well that is reached more easily than that top, to saddle 2", "its_parts_by_ωB97M-V_kJ_per_mol": {"energy_in_a_vacuum": 35.7, "the_continuum": 3.8, "zero_point_energy": -0.7, "thermal_enthalpy": -1.5, "minus_T_times_entropy": 4.4}, "the_same_rise_by_the_structures'_B3LYP-D4_kJ_per_mol": 36.5}, "rates": [{"celsius": 25, "barrier_by_ωB97M-V_kJ_per_mol": 41.8, "log10_of_the_rate_per_second_with_1_mol_per_L_of_etchant": {"ωB97M-V": 5.5, "PBE0-D3(BJ)": 7.4, "r²SCAN-D4": 8.1, "LC-ωPBE-D3(BJ)": 4.3, "CCSD(T)": 7.7, "ωB97M-V in C-PCM": 4.8}}, {"celsius": 80, "barrier_by_ωB97M-V_kJ_per_mol": 42.2, "log10_of_the_rate_per_second_with_1_mol_per_L_of_etchant": {"ωB97M-V": 6.6, "PBE0-D3(BJ)": 6.8, "r²SCAN-D4": 7.8, "LC-ωPBE-D3(BJ)": 5.6, "CCSD(T)": 6.8, "ωB97M-V in C-PCM": 6.1}}], "other_minima": [{"point": "intermediate 2", "what": "an intermediate with the bond broken and a new group on the centre", "molecules": "Si₄H₉O₃⁻ + 3 H₂O", "free_energy_at_25_C_kJ_per_mol": {"ωB97M-V": -33.8, "PBE0-D3(BJ)": -27.4, "r²SCAN-D4": -34.0, "LC-ωPBE-D3(BJ)": -14.2, "CCSD(T)": -26.3, "ωB97M-V in C-PCM": -46.2}, "energy_without_thermal_terms_by_ωB97M-V_kJ_per_mol": -108.5, "centre": "Si2", "centre's_charge": 1.19, "centre's_neighbours": [{"atoms": "Si2–Si5", "group": "SiH₂(Si), which leaves", "length_ang": 4.14, "bond_order": 0, "charge": -0.34}, {"atoms": "Si2–O1", "group": "OH", "length_ang": 1.657, "bond_order": 0.76, "charge": -0.88, "hydrogen_bonds_accepted": 1, "angle_from_the_leaving_atom": 49}, {"atoms": "Si2–Si3", "group": "SiH₂(Si)", "length_ang": 2.347, "bond_order": 0.94, "charge": 0.12, "angle_from_the_leaving_atom": 65}, {"atoms": "Si2–O6", "group": "O(O)", "length_ang": 1.695, "bond_order": 0.68, "charge": -0.56, "hydrogen_bonds_accepted": 0, "angle_from_the_leaving_atom": 109}, {"atoms": "Si2–H12", "group": "H", "length_ang": 1.482, "bond_order": 0.9, "charge": -0.17, "angle_from_the_leaving_atom": 147}]}], "ways_into_side_wells": [{"from": "intermediate 1", "to": "intermediate 2", "point": "saddle 3", "what": "Between the two ends of its descents, Si2–Si5 breaks.", "unstable_mode_per_cm": "122i", "that_mode_mostly_changes": ["Si2–Si5"], "free_energy_at_25_C_kJ_per_mol": {"ωB97M-V": -1.6, "PBE0-D3(BJ)": 2.7, "r²SCAN-D4": -6.0, "LC-ωPBE-D3(BJ)": 17.8, "CCSD(T)": 2.9, "ωB97M-V in C-PCM": -10.9}, "energy_without_thermal_terms_by_ωB97M-V_kJ_per_mol": -80.1, "note": "By ωB97M-V, with the thermal terms, it lies under a neighbouring minimum, and so is no barrier from that side.", "centre": "Si2", "centre's_charge": 0.97, "centre's_neighbours": [{"atoms": "Si2–Si5", "group": "SiH₂(Si), which leaves", "length_ang": 2.73, "bond_order": 0.57, "charge": -0.12}, {"atoms": "Si2–O1", "group": "OH", "length_ang": 1.701, "bond_order": 0.67, "charge": -0.88, "hydrogen_bonds_accepted": 1, "angle_from_the_leaving_atom": 95}, {"atoms": "Si2–Si3", "group": "SiH₂(Si)", "length_ang": 2.37, "bond_order": 0.89, "charge": 0.12, "angle_from_the_leaving_atom": 78}, {"atoms": "Si2–O6", "group": "O(O)", "length_ang": 1.78, "bond_order": 0.52, "charge": -0.55, "hydrogen_bonds_accepted": 1, "angle_from_the_leaving_atom": 170}, {"atoms": "Si2–H12", "group": "H", "length_ang": 1.49, "bond_order": 0.86, "charge": -0.2, "angle_from_the_leaving_atom": 86}]}], "net_reaction": {"about": "That bond's reaction with the neutral reagent, between separate molecules in the continuum with no explicit water, each at 1 mol/L but for water, which is pure. The path's own products may differ from these, as by taking up water. Against eight measured equilibria, ωB97M-V's net reactions are 28 kJ/mol (109%) too favourable for the four in which HF replaces a borate's OH, and 6 (47%) off on average for the rest.", "smiles": "OO + O[SiH]1[SiH2][SiH2][SiH2]1 >> O + O[SiH]1O[SiH2][SiH2][SiH2]1", "free_energy_at_25_C_kJ_per_mol": {"ωB97M-V": -549.3, "PBE0-D3(BJ)": -523.1, "r²SCAN-D4": -537.2, "LC-ωPBE-D3(BJ)": -543.1, "CCSD(T)": -558.1, "ωB97M-V in C-PCM": -550.9}, "energy_without_thermal_terms_by_ωB97M-V_kJ_per_mol": -568.9}, "other_saddles_or_held_points": {"about": "These are the structures' own B3LYP-D4 energies, with no thermal terms, above the reactants' complex. None is on the paths above.", "list": [{"between": ["the products' complex", "intermediate 2"], "is_a_saddle": true, "energy_kJ_per_mol": 35.3, "changing_bonds_ang": ["Si–O 3.13", "O–O 1.49"]}, {"between": ["the reactants' complex", "an intermediate with the bond whole"], "is_a_saddle": true, "energy_kJ_per_mol": 36.4, "changing_bonds_ang": ["Si–O 2.41"]}, {"between": ["the products' complex", "an intermediate with the bond whole"], "is_a_saddle": true, "energy_kJ_per_mol": 43.7, "changing_bonds_ang": ["Si–Si 2.47", "Si–O 2.65", "O–O 1.67"]}]}, "starts_in_the_search": 8505, "series": ["SiH(OH) in a ring of SiH₂, in which what changes is the ring's size", "SiH(OH)–SiH₂ in the ring SiH(OH)(SiH₂)₃ with each etchant"], "structures_ang": {"the separate cluster": ["O -2.357 -1.635 0.413", "Si -1.235 -0.634 -0.308", "Si 1.055 -1.220 -0.429", "Si 1.514 1.101 -0.388", "Si -0.582 1.422 0.666", "H -2.179 -1.935 1.318", "H -1.766 -0.391 -1.676", "H 1.549 -2.042 -1.565", "H 1.513 -1.834 0.849", "H 2.722 1.540 0.358", "H 1.542 1.685 -1.756", "H -0.415 1.286 2.140", "H -1.359 2.657 0.380"], "the reactants' complex": ["O -0.618 0.056 -0.197", "Si -0.013 0.889 1.042", "Si 0.519 -0.142 3.117", "Si 2.181 1.517 3.395", "Si 2.212 1.731 1.040", "O 0.132 -2.252 -2.372", "O 0.937 -1.144 -1.907", "O -1.523 -2.470 -0.004", "O -2.306 0.881 -2.013", "O -1.641 -0.943 -3.901", "H -1.238 -0.462 -4.640", "H -0.855 2.073 1.423", "H -0.512 -0.302 4.181", "H 1.195 -1.460 2.937", "H 1.651 2.738 4.062", "H 3.447 1.123 4.071", "H 2.528 3.063 0.451", "H 3.188 0.747 0.488", "H 0.343 -0.689 -1.217", "H -1.048 -2.730 -0.816", "H -1.267 -1.512 0.057", "H -0.503 -1.808 -3.004", "H -3.200 0.739 -1.667", "H -1.684 0.599 -1.270", "H -1.926 -0.241 -3.256"], "saddle 1": ["O -2.579 1.357 -0.661", "Si -1.933 0.507 0.634", "Si 0.056 0.790 1.894", "Si 0.054 -1.556 2.251", "Si -1.816 -1.841 0.822", "O -0.276 0.035 -0.905", "O -0.873 -0.325 -2.188", "O 0.726 2.404 -1.633", "O 3.303 1.268 -1.574", "O 2.057 -1.208 -1.117", "H -2.156 1.110 -1.503", "H -2.983 0.912 1.650", "H 1.291 1.270 1.219", "H -0.095 1.578 3.153", "H -0.194 -1.969 3.661", "H 1.297 -2.242 1.793", "H -2.957 -2.562 1.462", "H -1.495 -2.582 -0.432", "H -1.183 -1.237 -2.039", "H 0.558 3.028 -0.912", "H 0.323 1.540 -1.323", "H 2.466 1.783 -1.602", "H 2.988 0.355 -1.393", "H 2.257 -1.642 -0.275", "H 1.164 -0.771 -0.984"], "intermediate 1": ["O 0.521 0.743 -1.455", "Si 1.000 -0.508 -0.392", "Si -0.367 -2.147 0.676", "Si 0.788 -3.904 -0.366", "Si 1.102 -2.385 -2.142", "O 0.769 0.563 1.043", "O 1.613 1.766 1.081", "O -2.374 3.392 0.601", "O 0.120 3.302 -0.628", "O -1.679 1.167 1.996", "H 0.490 0.471 -2.382", "H 2.474 -0.665 -0.178", "H -1.707 -2.103 0.010", "H -0.629 -2.146 2.147", "H 2.042 -4.242 0.367", "H 0.032 -5.172 -0.573", "H -0.009 -2.661 -3.117", "H 2.356 -2.656 -2.926", "H 1.086 2.417 0.547", "H -2.172 2.617 1.187", "H -2.441 4.151 1.200", "H -0.783 3.383 -0.239", "H 0.128 2.429 -1.085", "H -0.766 0.945 1.670", "H -1.595 1.244 2.958"], "saddle 2": ["O -0.545 2.130 0.180", "Si -0.684 0.732 -0.831", "Si -2.188 -0.550 0.499", "Si -2.692 -1.951 -1.315", "Si -0.489 -1.506 -2.030", "O 1.018 0.618 -1.206", "O 1.892 1.911 -0.901", "O 0.271 1.678 2.743", "O 2.590 -1.213 0.199", "O 2.778 1.152 1.642", "H 0.240 2.652 -0.075", "H -1.475 1.260 -1.990", "H -1.403 -1.392 1.456", "H -3.280 0.080 1.305", "H -3.738 -1.372 -2.205", "H -3.078 -3.356 -1.005", "H -0.271 -1.527 -3.511", "H 0.375 -2.600 -1.484", "H 2.259 1.673 -0.011", "H -0.182 0.894 3.089", "H -0.120 1.828 1.844", "H 1.980 -0.684 -0.365", "H 2.056 -1.956 0.517", "H 1.924 1.283 2.117", "H 2.760 0.217 1.339"], "the products' complex": ["O 1.379 -2.247 -0.175", "Si -0.178 -2.158 -0.728", "Si -1.706 -2.235 1.065", "Si -1.441 -0.358 2.460", "Si -1.281 1.567 1.102", "O -0.183 1.291 -0.058", "O 1.114 2.843 -1.736", "O 2.089 0.190 0.775", "O 1.591 0.459 -3.170", "O -0.432 -0.767 -1.582", "H 1.729 -1.407 0.231", "H -0.339 -3.290 -1.674", "H -1.546 -3.504 1.834", "H -3.094 -2.229 0.516", "H -0.180 -0.541 3.238", "H -2.557 -0.291 3.449", "H -2.643 1.857 0.550", "H -0.929 2.750 1.949", "H 1.891 3.181 -1.265", "H 1.265 0.675 0.467", "H 2.812 0.557 0.244", "H 0.920 -0.084 -2.705", "H 1.510 1.335 -2.728", "H -0.392 0.085 -1.011", "H 0.600 2.320 -1.048"], "intermediate 2": ["O 1.335 0.726 -0.062", "Si 1.758 -0.518 0.946", "Si 0.501 -0.406 2.926", "Si -1.746 0.035 2.379", "Si -1.766 1.632 0.629", "O 1.563 -2.020 0.185", "O 0.150 -2.374 0.175", "O -0.629 -1.929 -2.309", "O 1.850 1.131 -2.736", "O -0.921 0.753 -2.656", "H 0.378 1.025 -0.050", "H 3.236 -0.486 1.036", "H 1.086 0.719 3.715", "H 0.739 -1.653 3.709", "H -2.293 -1.282 1.926", "H -2.458 0.318 3.669", "H -1.597 2.879 1.482", "H -3.265 1.718 0.399", "H -0.110 -2.199 -0.782", "H 0.028 -2.209 -2.964", "H -0.751 -0.954 -2.463", "H 2.176 2.034 -2.867", "H 1.817 1.010 -1.759", "H 0.026 0.988 -2.794", "H -1.109 1.063 -1.736"], "saddle 3": ["O 0.172 1.100 -1.110", "Si 0.934 -0.177 -0.283", "Si -0.117 -2.186 0.408", "Si 1.214 -3.545 -0.961", "Si 1.206 -1.747 -2.500", "O 0.690 0.573 1.313", "O 1.395 1.847 1.477", "O -2.234 2.028 -0.077", "O -0.500 3.788 1.136", "O -1.818 0.765 2.376", "H 0.131 0.940 -2.064", "H 2.423 -0.142 -0.256", "H -1.478 -2.177 -0.212", "H -0.319 -2.463 1.864", "H 2.538 -3.785 -0.315", "H 0.640 -4.880 -1.295", "H 0.123 -2.109 -3.488", "H 2.458 -1.782 -3.343", "H 0.685 2.526 1.321", "H -1.442 1.649 -0.526", "H -2.284 1.519 0.763", "H -0.194 4.453 0.501", "H -1.206 3.284 0.660", "H -2.134 -0.134 2.551", "H -0.886 0.655 2.062"]}, "run_times": ["search by a learned potential (OrbMol-v2) plus a model of solvation (25 atoms): 823 s on 32 vCPUs (AMD EPYC).", "convergence of saddles, with the descents to their ends, by B3LYP-D4 in C-PCM water, in PySCF, 6 runs (25 atoms): 586 to 808 s each on 8 vCPUs (AMD EPYC).", "relaxation of the lowest candidates by B3LYP-D4 in C-PCM water, in PySCF, 4 runs (25 atoms): 364 to 472 s each on 8 vCPUs (AMD EPYC, Intel Xeon).", "vibrations by B3LYP-D4 in C-PCM water, in PySCF, 9 runs (13 to 25 atoms): 102 to 1,062 s each on 16 vCPUs (AMD EPYC, Intel Xeon).", "def2-TZVPD single points in PySCF, in four functionals in SMD water, and in ωB97M-V also in C-PCM and a vacuum, 16 runs (3 to 25 atoms): 18 to 1,134 s each on 4 vCPUs (AMD EPYC, Intel Xeon).", "search by a learned potential (OrbMol-v2) plus a model of solvation, 4 runs (12 to 14 atoms): 25 to 329 s each on 16 vCPUs (AMD EPYC).", "relaxation of the lowest candidates by B3LYP-D4 in C-PCM water, in PySCF, 6 runs (3 to 14 atoms): 17 to 156 s each on 4 vCPUs (AMD EPYC, Intel Xeon).", "vibrations by B3LYP-D4 in C-PCM water, in PySCF, 4 runs (3 to 12 atoms): 7 to 170 s each on 4 vCPUs (AMD EPYC).", "search by a learned potential (OrbMol-v2) plus a model of solvation, with no result as it stopped with an error: 42 s on 16 vCPUs (Intel Xeon).", "search by a learned potential (OrbMol-v2) plus a model of solvation, 2 runs (3 to 4 atoms): 10 to 60 s each on 4 vCPUs (AMD EPYC)."]}